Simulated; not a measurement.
{"formula": "UO2Cl2", "space_group": "Pnma", "property": "dielectric response", "method": {"name": "r²SCAN perturbation theory, at 0 K", "program": "dft", "known_error": "In our tests against measurements, in r²SCAN, electronic permittivities under 5, in transition metals' compounds, were typically 10% off (4 crystals), and static ones under 20 were 4% off (85, mostly measured at room temperature), but no tested crystal had Pa or a heavier actinide."}, "notes": ["The indices and the reflectance, at normal incidence, hold well below the gap and above the vibrations, and the polarisability is by Clausius and Mossotti's relation. A single permittivity is a mean over directions, and the single index and the reflectance follow from the mean electronic permittivity. The principal indices are listed lowest first, and the birefringence is their spread.", "Tensors have x along a and y in the plane of a and b, and a Born tensor is that of the atom at its site's listed position, with a row for each direction of the field. An element's sites are numbered in the structure's order.", "The listed frequencies are harmonic, at Γ and transverse, with each degenerate set given once. Stability away from Γ wasn't calculated.", "The values leave out spin–orbit coupling.", "The remaining notes are on the crystal's structure and ground state.", "Where empty 5f levels set the gap, that in r²SCAN can be far narrower than a hybrid functional's, and we haven't tested it against measurement.", "With spin–orbit coupling a gap in r²SCAN is usually too narrow, so it needn't be nearer the real one than the gap without."], "values": {"static_permittivity": 8.92, "electronic_permittivity": 3.96, "ionic_permittivity": 4.96, "refractive_index": 1.99, "principal_refractive_indices": [1.804, 1.879, 2.257], "birefringence": 0.453, "reflectance_below_the_gap": 0.11, "electronic_polarisability_Å3_per_formula_unit": 12.8, "static_permittivity_tensor": [[5.31, 0, 0], [0, 14.3, 0], [0, 0, 7.1]], "electronic_permittivity_tensor": [[3.26, 0, 0], [0, 5.09, 0], [0, 0, 3.53]], "born_charges_e": [{"site": "U", "mean": 5.67, "tensor": [[5.08, 0, -0.65], [0, 6.51, 0], [-0.67, 0, 5.43]]}, {"site": "O1", "mean": -1.1, "tensor": [[-1.49, 0, 0.8], [0, -0.73, 0], [0.65, 0, -1.07]]}, {"site": "O2", "mean": -2.07, "tensor": [[-2.52, 0, -2.07], [0, -0.84, 0], [-2.26, 0, -2.86]]}, {"site": "Cl", "mean": -1.25, "tensor": [[-0.54, 0.08, -0.31], [0.17, -2.47, 0.49], [-0.37, 0.48, -0.75]]}], "infrared_active_frequencies_cm-1": [60, 75, 89, 101, 129, 156, 168, 184, 200, 203, 204, 227, 242, 250, 268, 273, 283, 725, 786, 956, 962], "permittivity_that_each_adds": [0.08, 0.39, 0.25, 0.03, 0.0, 0.0, 1.7, 1.26, 0.0, 0.06, 0.38, 0.02, 0.21, 0.12, 0.02, 0.01, 0.02, 0.15, 0.16, 0.04, 0.06], "other_optical_frequencies_cm-1": [38, 50, 50, 60, 73, 76, 80, 86, 100, 100, 105, 106, 158, 161, 163, 184, 190, 195, 207, 212, 221, 227, 230, 237, 240, 245, 250, 257, 261, 263, 263, 293, 724, 833, 955, 960], "highest_polar_longitudinal_frequency_cm-1": 994}, "structure": {"cell": {"a": 5.792, "b": 8.471, "c": 8.79}, "sites": [["U", "4c", 0.0665, 0.25, 0.0699], ["O", "4c", 0.2999, 0.25, 0.9449], ["O", "4c", 0.3334, 0.25, 0.2908], ["Cl", "8d", 0.1824, 0.558, 0.1256]], "relaxed_in": "r²SCAN", "starting_structure": "a measured one from the Crystallography Open Database"}, "ground_state": {"method": "r²SCAN", "program": "dft", "energy_above_hull_meV_per_atom": 0, "magnetic_order": "none"}, "notes_on_the_results": {"notes": ["Of the 4.96 that the ions add to the mean permittivity, 1.70 comes from the vibration at 168 cm⁻¹ (kinetic energy 79% Cl and 11% U) and 1.26 from that at 184 cm⁻¹ (68% Cl, 16% U and 16% O). The lowest vibration that adds 0.1 or more is at 75 cm⁻¹ (56% U and 34% Cl), and adds 0.39. The polar vibrations' mean frequency, weighted by what each adds and taken over inverse squares, is 150 cm⁻¹. That leaves out those under 75 cm⁻¹, which together add only 0.08.", "The lowest optical vibration's kinetic energy is 57% Cl, 26% O and 16% U, and the highest one's 91% O.", "The structure's symmetry forbids piezoelectricity."]}, "run_times": {"this_property": ["r²SCAN DFPT Γ-point phonons, permittivity and Born charges with their ground state (20 atoms, 54 k-points, 96-point k-mesh for the field's response in a reduced basis): 18 min on 16 vCPUs (Intel Xeon)."]}}